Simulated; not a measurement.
{"formula": "Sr2BN2Cl", "space_group": "Pnma", "property": "Seebeck coefficient against doping and temperature", "of": {"carriers": "electrons"}, "method": {"name": "Boltzmann equation at a constant relaxation time, on HSE06's bands with spin–orbit coupling, as our own script fitted them to its levels and r²SCAN's", "program": "The DFT code and BoltzTraP2 26.3.1", "known_error": "In our only tests with gaps over 1 eV in r²SCAN, on three oxides and TiCoSb, whose gaps reach 2.2 eV, it fell short of all 14 measured coefficients, typically by a third. Our checks add no k-points between the lines that a note describes, so a value can occasionally be off by several times what they show, above all where many bands cross near an edge, as in a supercell."}, "notes": ["Each mass is that of one parabolic band with as many electrons and the same conductivity or Seebeck coefficient.", "The values without an axis are for grains of all orientations side by side.", "While one sign of carrier conducts, the coefficient depends on how the relaxation time changes with energy, and not on its length. The second set of values has scattering in proportion to the density of states, which in doped crystals missed measurements by more, nearly always falling short, and sometimes had the wrong sign.", "The highest power factor is sought among the dopings of 10¹⁷ to 10²¹ per cm³ that give the coefficient the carriers' own sign, and leave the Fermi level within 0.5 eV of the gap.", "Doping only moves the Fermi level in the static crystal's bands, which is crude at 10²¹ per cm³. Phonon drag and polarons are left out, and whether the crystal can be so doped or so heated isn't calculated.", "The remaining notes are on the crystal's structure and ground state.", "The gap in r²SCAN is typically 20 to 30% too narrow, by our tests."], "caution": "Some of these results are doubtful; see the notes after them.", "structure": {"cell": {"a": 12.43, "b": 4.177, "c": 9.222}, "sites": [["Sr", "4c", 0.0876, 0.25, 0.1171], ["Sr", "4c", 0.1703, 0.25, 0.5596], ["B", "4c", 0.3338, 0.25, 0.3285], ["N", "4c", 0.2856, 0.25, 0.199], ["N", "4c", 0.3773, 0.25, 0.4624], ["Cl", "4c", 0.4376, 0.25, 0.8549]], "relaxed_in": "r²SCAN", "starting_structure": "a measured one from the Crystallography Open Database"}, "values": {"net_doping_per_cm3": [1e+18, 1e+19, 1e+20, 1e+21], "seebeck_coefficient_microvolt_per_K": {"300 K": [-381, -192, -58, null], "600 K": [-471, -277, -109, null], "900 K": [-526, -329, -150, null]}, "seebeck_coefficient_with_scattering_by_density_of_states_microvolt_per_K": {"300 K": [-336, -152, -36, null], "600 K": [-423, -230, -73, null], "900 K": [-475, -279, -105, null]}, "seebeck_coefficient_by_axis_microvolt_per_K": {"a": {"300 K": [-381, -192, -58, null], "600 K": [-471, -276, -109, null], "900 K": [-525, -329, -149, null]}, "b": {"300 K": [-381, -193, -59, null], "600 K": [-472, -277, -110, null], "900 K": [-526, -330, -150, null]}, "c": {"300 K": [-381, -192, -58, null], "600 K": [-471, -276, -108, null], "900 K": [-525, -329, -149, null]}}, "conductivity_over_relaxation_time_1e18_per_ohm_m_s": {"300 K": [0.067, 0.66, 6.3, null], "600 K": [0.065, 0.64, 6.1, null], "900 K": [0.062, 0.62, 6.0, null]}, "conductivity_over_relaxation_time_by_axis_1e18_per_ohm_m_s": {"a": {"300 K": [0.065, 0.64, 6.0, null], "600 K": [0.062, 0.62, 5.9, null], "900 K": [0.06, 0.6, 5.8, null]}, "b": {"300 K": [0.075, 0.75, 7.1, null], "600 K": [0.073, 0.73, 7.0, null], "900 K": [0.071, 0.71, 6.9, null]}, "c": {"300 K": [0.06, 0.59, 5.6, null], "600 K": [0.058, 0.58, 5.5, null], "900 K": [0.056, 0.56, 5.4, null]}}, "fermi_level_above_the_conduction_band_bottom_eV": {"300 K": [-0.05, 0.02, 0.18, null], "600 K": [-0.15, -0.03, 0.17, null], "900 K": [-0.28, -0.09, 0.14, null]}, "conductivity_mass_in_electron_masses": {"300 K": [0.42, 0.43, 0.45, null], "600 K": [0.44, 0.44, 0.46, null], "900 K": [0.45, 0.45, 0.47, null]}, "seebeck_mass_in_electron_masses": {"300 K": [0.42, 0.42, 0.43, null], "600 K": [0.42, 0.42, 0.43, null], "900 K": [0.43, 0.43, 0.44, null]}, "highest_power_factor_over_relaxation_time_1e10_W_per_m_K2_s": {"300 K": 2.7, "600 K": 7.4, "900 K": 14}, "doping_at_that_power_factor_per_cm3": {"300 K": 2e+19, "600 K": 7e+19, "900 K": 1e+20}, "seebeck_coefficient_at_that_power_factor_microvolt_per_K": {"300 K": -133, "600 K": -132, "900 K": -130}, "gap_of_these_bands_eV": 3.89}, "ground_state": {"method": "r²SCAN", "program": "dft", "energy_above_hull_meV_per_atom": 0, "magnetic_order": "none"}, "notes_on_the_results": {"notes": ["The bands are r²SCAN's, corrected by a fit to HSE06's own levels at 36 k-points. Near the edges the fit misses a point that is left out of it by about 4 meV, on average.", "The bands have a gap of 3.89 eV, against a gap of 3.23 eV in r²SCAN with spin–orbit coupling.", "The sums count the calculated bands' states within 1.2 eV of the band edges, with BoltzTraP2's limit on the Fermi function's argument (fd._FD_XMAX) set to 60. For the second set, our script finds the mean squared velocity at each energy in bins of 0.005 meV, on up to eight randomly shifted k-meshes.", "BoltzTraP2 interpolated the bands from 531 k-points that symmetry leaves distinct, and misses further points near the edges by about 1 meV. The crystal's lattice planes lie up to 12.4 Å apart, so each k-point near a band edge was put on a line of 16 across the zone, at right angles to those planes. As a check, the sums were repeated with lines of half as many, and with a Fourier series that is smoother from one line to the next, each time with other random shifts. That changes the given tables of Seebeck coefficients and conductivities by 2% or less, with a coefficient's size taken as at least 86 μV/K and at most 500.", "A null Seebeck coefficient at one doping is where the Fermi level would lie over 0.5 eV beyond the gap, which wasn't calculated."]}, "run_times": {"this_property": ["r²SCAN+SOC single point with band energies, 5 runs (24 atoms, 20 k-points): from 17 s (bands at 6 k-points) to 2.5 min (bands at 49 k-points) on 16 vCPUs, summing to 4.8 min.", "Gaussian-process model of a hybrid's correction to the bands, 3 runs: 1 to 2 s each on 4 vCPUs, summing to 4 s.", "HSE06+SOC single point with band energies, 2 runs (24 atoms, 8 k-points, light settings): 98 s (bands at 12 k-points) and 2.3 min (bands at 18 k-points) on 32 vCPUs (AMD EPYC).", "r²SCAN+SOC single point with band energies, 5 runs (24 atoms, 20 k-points): from 54 s to 4.5 min (both of those: bands at 86 k-points) on 16 vCPUs (Intel Xeon), summing to 12 min.", "BoltzTraP2, band interpolation and Boltzmann transport, 3 runs (24 atoms, 12 bands): from 17 s (289 irreducible k-points) to 25 s (531 irreducible k-points) on 4 vCPUs (AMD EPYC), summing to 61 s.", "Together these used 6.6 vCPU-hours."]}}